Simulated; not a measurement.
{"material": "amorphous Hf₅₅Ti₄₅ oxide", "family": "amorphous high-κ oxides", "design": {"base": "Ti", "second": "Hf", "second_percent": 55, "third": null, "third_percent": 0, "fourth": null, "fourth_percent": 0, "nitrogen": 0}, "nominal_atomic_percent": {"Hf": 18.33, "O": 66.67, "Ti": 15.0}, "method": "One cell of this glass, which learned potentials quenched from the melt and DFT then relaxed. One cell's values scatter about the glass's. Springs kept the hot anions from pairing. So fast a quench leaves more disorder than a real glass has, and the composition may really crystallise or unmix. VASP then calculated the cells in r²SCAN+rVV10 at one k-point, without spin. A learned potential proposes how the ions follow a strain or a field, and directions in which it slides are pinned. That can leave one cell's modulus a fifth too high. The moduli are Voigt's averages, an upper bound. Neighbours are counted within 1.32 times the cation's usual distance to its three nearest anions, and their means are over the cations. The mean bond length averages each kind of bond's median. The formation energy is from the elements' crystals and molecules, with no correction. The electrons' responses are plain r²SCAN's. The spectrum is of independent electrons on a finer mesh, with the empty bands raised by HSE06's shift. Tauc's line is fitted where α is 30,000 to 200,000 per cm, and no gap is given where it ends well below the cells' lowest transitions. The index is at 633 nm, from ε∞ in a finite field, with that spectrum's dispersion.", "check_against_measurements": {"summary": "Against measurements on dense films and bulk glasses of oxides and oxynitrides, this method's mean error, and its root-mean-square error in a change, were: density 1% low and 5% (45 cases); Young's modulus 18% low and 21% (29 cases); index 1% high and 3% (34 cases); dielectric constant κ 3% low and 37% (76 cases); Tauc gap 13% low and 23% (31 cases, and 1 with no value). Over amorphous materials of all sorts, they were 1% high and 2% for 50 bond lengths, and 1% high and 13% for 53 coordination numbers. No formation energy or thermal conductivity was compared.", "properties": {"density": {"bar": "met", "least_change_taken_as_resolved": "12%"}, "Young's modulus": {"bar": "missed, with an error in a change of 21% (23% among films), against a bar of 11% and 64% for predicting no change", "least_change_taken_as_resolved": "26%"}, "refractive index": {"bar": "missed, with an error in a change of 4.1% among films, against a bar of 3.5% and 19% for predicting no change", "least_change_taken_as_resolved": "7%"}, "dielectric constant κ": {"bar": "missed, with an error in a change of 37% (45% among films), against a bar of 15% and 90% for predicting no change", "least_change_taken_as_resolved": "57%"}, "Tauc gap": {"bar": "missed, with an error in a change of 23%, against a bar of 9% and 39% for predicting no change", "least_change_taken_as_resolved": "26%"}, "mean bond length": {"bar": "missed, with an error in a change of 2.7% among films, against a bar of 2% and 22% for predicting no change", "least_change_taken_as_resolved": "4%"}, "mean coordination number": {"bar": "missed, with an error in a change of 13% (15% among films), against a bar of 10% and 69% for predicting no change", "least_change_taken_as_resolved": "17%"}}}, "atoms_in_the_cell": {"Hf": 18, "O": 66, "Ti": 15}, "density_g_per_cm3": 6.993, "youngs_modulus_gpa": 139.87, "mean_coordination": 6.0, "mean_bond_length_angstrom": 2.033, "formation_energy_ev_per_atom": -3.53, "static_dielectric_constant": 19.716, "refractive_index": 2.208, "tauc_gap_ev": 4.239, "bulk_modulus_gpa": 123.339, "shear_modulus_gpa": 53.345, "electronic_dielectric_constant": 4.667, "hse06_gap_between_levels_at_gamma_ev": 4.167, "failures": [], "structure_from_the_learned_potential": {"cubic_cell_side_angstrom": 10.595, "positions_angstrom": {"Hf": [[8.584, 6.602, 10.374], [0.705, 9.187, 0.23], [9.869, 3.279, 9.778], [5.593, 7.115, 9.057], [8.895, 8.984, 8.021], [2.079, 3.095, 5.084], [7.109, 7.02, 5.421], [2.417, 1.179, 1.983], [3.888, 9.901, 9.908], [4.987, 1.191, 4.317], [5.923, 10.107, 7.102], [7.035, 0.723, 10.269], [1.137, 0.266, 7.816], [3.527, 6.083, 4.299], [0.01, 5.738, 7.506], [2.967, 9.28, 4.625], [6.375, 6.341, 2.521], [9.382, 0.744, 1.886]], "O": [[8.211, 4.613, 10.165], [4.305, 7.922, 10.379], [6.523, 2.668, 4.165], [8.545, 1.763, 6.933], [5.173, 8.025, 2.14], [3.418, 4.727, 5.839], [9.409, 4.093, 7.958], [10.321, 9.209, 2.098], [10.478, 7.33, 0.513], [6.253, 0.016, 3.228], [3.641, 1.211, 0.335], [1.3, 2.258, 3.387], [0.68, 0.629, 1.012], [2.044, 3.2, 1.209], [1.154, 10.013, 4.234], [6.161, 1.219, 6.114], [1.253, 7.164, 6.995], [7.054, 8.048, 3.682], [5.236, 0.656, 8.825], [10.099, 9.789, 6.578], [8.079, 10.002, 1.066], [3.693, 3.632, 8.296], [8.901, 3.391, 5.11], [9.765, 7.89, 4.239], [3.584, 2.0, 5.459], [10.542, 4.395, 0.698], [2.332, 4.563, 3.433], [6.206, 3.905, 6.661], [7.454, 7.881, 9.249], [3.545, 6.311, 8.367], [2.082, 9.04, 9.058], [5.513, 6.095, 4.442], [3.46, 7.56, 5.707], [5.749, 5.085, 8.908], [2.315, 9.667, 6.572], [2.578, 6.124, 0.474], [5.808, 6.564, 6.978], [9.653, 7.103, 8.637], [0.918, 1.711, 6.15], [7.365, 1.765, 1.762], [2.806, 0.97, 8.66], [9.111, 0.345, 3.832], [4.764, 9.936, 5.414], [3.526, 0.09, 3.257], [4.657, 8.839, 8.119], [7.561, 10.392, 8.544], [0.203, 2.022, 8.471], [6.404, 6.322, 0.325], [9.53, 2.878, 2.519], [1.15, 4.81, 8.941], [5.656, 10.057, 0.517], [8.923, 1.697, 10.476], [4.199, 3.993, 0.091], [7.852, 5.454, 3.885], [4.3, 5.743, 2.307], [6.548, 4.318, 1.833], [10.503, 5.533, 3.154], [2.6, 9.282, 1.0], [2.681, 7.68, 3.232], [8.314, 7.04, 1.765], [6.146, 2.568, 9.962], [7.392, 8.763, 6.509], [8.947, 6.184, 6.133], [10.315, 9.917, 9.194], [0.475, 4.405, 5.883], [4.133, 2.532, 2.735]], "Ti": [[10.092, 9.69, 4.68], [10.046, 2.708, 6.783], [2.826, 5.088, 9.567], [2.72, 8.04, 7.422], [9.964, 7.422, 2.471], [4.165, 2.177, 9.383], [4.781, 4.874, 7.156], [6.57, 9.361, 2.157], [9.439, 5.112, 4.697], [3.493, 7.495, 1.425], [3.578, 3.995, 1.895], [0.549, 3.892, 2.291], [7.266, 2.663, 5.929], [6.337, 4.338, 10.46], [7.63, 3.139, 2.77]]}}, "structure_relaxed_by_dft": {"cubic_cell_side_angstrom": 10.58, "positions_angstrom": {"Hf": [[8.562, 6.603, 10.371], [0.711, 9.19, 0.222], [9.865, 3.268, 9.76], [5.577, 7.106, 9.052], [8.874, 8.96, 8.01], [2.086, 3.096, 5.081], [7.1, 7.011, 5.411], [2.418, 1.161, 1.976], [3.883, 9.9, 9.891], [4.982, 1.185, 4.319], [5.92, 10.092, 7.092], [7.019, 0.721, 10.249], [1.127, 0.259, 7.806], [3.508, 6.079, 4.284], [10.574, 5.718, 7.498], [2.953, 9.27, 4.623], [6.364, 6.331, 2.522], [9.374, 0.728, 1.88]], "O": [[8.216, 4.609, 10.157], [4.283, 7.91, 10.367], [6.533, 2.652, 4.152], [8.554, 1.713, 6.877], [5.162, 8.0, 2.134], [3.417, 4.719, 5.823], [9.379, 4.064, 7.943], [10.275, 9.229, 2.072], [10.457, 7.339, 0.512], [6.269, 0.024, 3.245], [3.654, 1.23, 0.341], [1.306, 2.244, 3.383], [0.682, 0.642, 0.991], [2.059, 3.178, 1.207], [1.137, 9.998, 4.215], [6.15, 1.221, 6.114], [1.238, 7.155, 7.029], [7.033, 8.048, 3.674], [5.235, 0.654, 8.81], [10.097, 9.772, 6.576], [8.047, 9.985, 1.063], [3.697, 3.63, 8.279], [8.899, 3.403, 5.112], [9.735, 7.894, 4.225], [3.584, 1.99, 5.466], [10.543, 4.389, 0.702], [2.328, 4.552, 3.418], [6.207, 3.902, 6.619], [7.431, 7.893, 9.256], [3.543, 6.302, 8.373], [2.074, 9.036, 9.049], [5.49, 6.108, 4.431], [3.426, 7.537, 5.701], [5.749, 5.077, 8.886], [2.309, 9.653, 6.566], [2.569, 6.113, 0.463], [5.801, 6.558, 6.969], [9.612, 7.065, 8.632], [0.934, 1.71, 6.148], [7.328, 1.749, 1.731], [2.802, 0.955, 8.666], [9.081, 0.372, 3.835], [4.749, 9.914, 5.417], [3.53, 0.086, 3.256], [4.654, 8.826, 8.114], [7.554, 10.374, 8.526], [0.2, 2.005, 8.456], [6.395, 6.307, 0.324], [9.514, 2.857, 2.499], [1.13, 4.77, 8.933], [5.63, 10.051, 0.52], [8.906, 1.691, 10.457], [4.2, 3.998, 0.089], [7.831, 5.476, 3.905], [4.284, 5.736, 2.29], [6.537, 4.307, 1.83], [10.479, 5.526, 3.149], [2.602, 9.307, 1.004], [2.664, 7.676, 3.222], [8.307, 7.008, 1.783], [6.14, 2.568, 9.93], [7.392, 8.748, 6.493], [8.944, 6.187, 6.131], [10.287, 9.885, 9.182], [0.487, 4.401, 5.877], [4.153, 2.524, 2.743]], "Ti": [[10.059, 9.697, 4.683], [10.038, 2.696, 6.758], [2.814, 5.066, 9.549], [2.716, 8.029, 7.425], [9.959, 7.429, 2.465], [4.163, 2.173, 9.363], [4.792, 4.867, 7.13], [6.552, 9.354, 2.158], [9.428, 5.123, 4.688], [3.483, 7.482, 1.417], [3.595, 3.972, 1.892], [0.565, 3.878, 2.291], [7.273, 2.643, 5.906], [6.342, 4.332, 10.435], [7.621, 3.109, 2.739]]}}, "run_times": ["melt and quench on the learned potential PET-MAD-S 1.6, 6 runs (99 to 102 atoms): 3,570 to 4,562 s each on 4 vCPUs (Intel Xeon).", "r²SCAN+rVV10 relaxation in VASP, 6 runs (99 to 102 atoms): 317 to 2,725 s each on 16 vCPUs (AMD EPYC, Intel Xeon).", "r²SCAN response to a field in VASP, 4 runs (99 to 102 atoms): 987 to 2,103 s each on 16 vCPUs (AMD EPYC, Intel Xeon).", "r²SCAN+rVV10 force constants in VASP, 4 runs (99 to 102 atoms): 640 to 1,059 s each on 16 vCPUs (AMD EPYC, Intel Xeon).", "r²SCAN+rVV10 elastic constants in VASP, 6 runs (99 to 102 atoms): 1,147 to 4,251 s each on 16 vCPUs (AMD EPYC, Intel Xeon).", "HSE06 levels in VASP, 4 runs (99 to 102 atoms): 198 to 263 s each on 16 vCPUs (AMD EPYC, Intel Xeon).", "r²SCAN optical spectrum in VASP, 4 runs (99 to 102 atoms): 755 to 1,145 s each on 16 vCPUs (AMD EPYC, Intel Xeon)."]}